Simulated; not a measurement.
{"formula": "RbNaTcBr6", "space_group": "P-31c", "property": "effective masses", "method": {"name": "r²SCAN+rVV10 without spin–orbit coupling or phonons, as the bare bands' conductivity masses, averaged over each edge's carriers at 300 K", "program": "The DFT code and BoltzTraP2 26.3.1"}, "notes": ["A carrier's mass is the harmonic mean over directions.", "The distance to the next band is the least at one k-point, among the states within 0.1 eV of the edge.", "The masses are averaged over magnetic domains.", "The moments are held in their order, which a real crystal may have lost at 300 K. Another order, even of nearly the same energy, can halve or double a heavy mass.", "The remaining notes are on the crystal's structure and ground state.", "Without a U, the gap in r²SCAN+rVV10 of a compound with moments on an open d shell can be several times too narrow.", "r²SCAN+rVV10 can choose the wrong magnetic order, or give one to a crystal that really has none."], "caution": "Some of these results are doubtful; see the notes after them.", "values": {"electron_mass_mₑ": 12, "electron_masses_by_direction_mₑ": {"in the ab plane": 9.6, "along c": 24}, "electron_density_of_states_mass_mₑ": 8.7, "effective_density_of_conduction_states_at_300_K_per_cm3": 6.4e+20, "distance_to_the_next_conduction_band_of_its_spin_eV": 0.0, "hole_mass_mₑ": 14, "hole_masses_by_direction_mₑ": {"in the ab plane": 12, "along c": 21}, "hole_density_of_states_mass_mₑ": 11, "effective_density_of_valence_states_at_300_K_per_cm3": 8.7e+20, "distance_to_the_next_valence_band_of_its_spin_eV": 0.0}, "structure": {"cell": {"a": 7.196, "c": 13.913}, "sites": [["Rb", "2b", 0, 0, 0], ["Na", "2c", "1/3", "2/3", 0.25], ["Tc", "2d", "2/3", "1/3", 0.25], ["Br", "12i", 0.0409, 0.3913, 0.6439]], "relaxed_in": "r²SCAN+rVV10", "starting_structure": "a calculated one from the Alexandria database"}, "ground_state": {"method": "r²SCAN+rVV10", "program": "dft", "energy_above_hull_meV_per_atom": 64, "magnetic_order": "antiferromagnetic"}, "notes_on_the_results": {"notes": ["The magnetic cell is twice as large as the crystal's primitive cell. That folds the bands, so the next band can be the same one, brought from another wavevector."], "on_the_method": {"known_error": "We have no test on magnets or on bands as narrow as its electrons' and holes', whose masses depend strongly on the functional, and whose real carriers often hop as small polarons."}}, "run_times": {"this_property": ["r²SCAN+rVV10 single point with band energies, 7 runs (36 atoms, 54 k-points, spin-polarised): from 67 s (bands at 11 k-points) to 5.5 min (bands at 160 k-points) on 16 vCPUs (Intel Xeon), summing to 25 min.", "BoltzTraP2, band interpolation and Boltzmann transport (36 atoms, 52 bands, 131 irreducible k-points): 6 s on 4 vCPUs (Intel Xeon).", "Together these used 6.6 vCPU-hours."]}}